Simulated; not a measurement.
{"formula": "Lu4(Te4O10)(SO4)4", "space_group": "P-1", "property": "band gap", "method": {"name": "HSE06, without phonons or spin–orbit coupling, but for the values that name the coupling", "program": "dft", "known_error": "In our tests on crystals other than halides to which it gave 4 to 6 eV, HSE06 missed 14 measured band gaps by 0.4 eV on average, nearly always too narrow, and 28 edges of absorption by as much, either way."}, "notes": ["HSE06's band edges were sought on its k-mesh, at points where the ground state's bands lie at or near their edges, and where its own levels pointed to a narrower gap. So a place that symmetry doesn't fix is usually taken from those bands, and is only rough.", "The change that spin–orbit coupling makes to the gap is from HSE06 made self-consistent with it.", "Coordinates of k are in the reciprocal axes of the conventional cell."], "structure": {"cell": {"a": 5.336, "b": 8.216, "c": 13.218, "alpha": 88.82, "beta": 87.53, "gamma": 72.7}, "sites": [["Lu", "2i", 0.0946, 0.2312, 0.3798], ["Lu", "2i", 0.2349, 0.2247, 0.8739], ["Te", "2i", 0.4473, 0.5739, 0.365], ["Te", "2i", 0.458, 0.4451, 0.1169], ["S", "2i", 0.1126, 0.0845, 0.1265], ["S", "2i", 0.2693, 0.0764, 0.6211], ["O", "2i", 0.0479, 0.1901, 0.2191], ["O", "2i", 0.1078, 0.9813, 0.8938], ["O", "2i", 0.1278, 0.5889, 0.133], ["O", "2i", 0.1479, 0.1633, 0.7151], ["O", "2i", 0.1543, 0.1973, 0.0433], ["O", "2i", 0.1545, 0.9414, 0.596], ["O", "2i", 0.2165, 0.207, 0.5389], ["O", "2i", 0.254, 0.5647, 0.5754], ["O", "2i", 0.3091, 0.4013, 0.332], ["O", "2i", 0.3547, 0.9434, 0.1401], ["O", "2i", 0.3904, 0.4055, 0.9617], ["O", "2i", 0.409, 0.4182, 0.7718], ["O", "2i", 0.4451, 0.994, 0.3682]], "relaxed_in": "r²SCAN", "starting_structure": "a measured one from the Crystallography Open Database"}, "values": {"band_gap_eV": 5.18, "gap_type": "direct", "valence_top_at": "near k = (0.44, 0.29, −0.02)", "conduction_bottom_at": "near k = (0.44, 0.29, −0.02)", "least_direct_gap_eV": 5.18, "band_gap_with_spin_orbit_eV": 5.14, "least_direct_gap_with_spin_orbit_eV": 5.14}, "ground_state": {"method": "r²SCAN", "program": "dft", "energy_above_hull_meV_per_atom": 0, "band_gap_eV": 4.25, "band_gap_with_spin_orbit_eV": 4.2, "magnetic_order": "none"}, "notes_on_the_results": {"notes": ["The valence bands are as high at a point near k = (0.37, 0.18, −0.17), to within 0.01 eV."]}, "run_times": {"this_property": ["HSE06 single point with band energies (38 atoms, 16 k-points, bands at 7 k-points): 53 s on 32 vCPUs (Intel Xeon).", "HSE06 single point with band energies (38 atoms, 8 k-points, bands at 3 k-points): 39 s on 16 vCPUs (AMD EPYC).", "HSE06+SOC single point with band energies (38 atoms, 8 k-points, bands at 3 k-points): 3.2 min on 32 vCPUs (AMD EPYC).", "Together these used 2.4 vCPU-hours."]}}